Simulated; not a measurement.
{"formula": "BaPdSbO6", "space_group": "P312", "property": "magnetic moments under pressure", "method": {"name": "r²SCAN, from cells of slightly less and more volume with the shape and atoms relaxed, at 0 K", "program": "dft", "known_error": "In our tests of r²SCAN on three strongly magnetic metals, the net moment's fall with pressure was within 12% of the measured one in two of them, but three times too small in YFe₂, and in 29 crystals whose d ln m/d ln V was 1 or more, another meta-GGA found no magnetic order in half, and typically differed by a factor of two in the rest."}, "notes": ["The values leave out spin–orbit coupling.", "The remaining notes are on the crystal's structure and ground state.", "Without a U, r²SCAN can turn an insulating oxide or halide with moments into a metal.", "r²SCAN can give a metal moments that are too large, or that the real one lacks, and can choose the wrong order."], "caution": "The crystal's structure or ground state is in some doubt; see the notes after the results.", "structure": {"cell": {"a": 5.254, "c": 5.843}, "sites": [["Ba", "1a", 0, 0, 0], ["Pd", "1d", "1/3", "2/3", 0.5], ["Sb", "1f", "2/3", "1/3", 0.5], ["O", "6l", 0.0021, 0.381, 0.6909]], "relaxed_in": "r²SCAN", "starting_structure": "a calculated one from the Alexandria database"}, "values": {"log_moment_slope_with_log_volume": 0.08, "hydrostatic_bulk_modulus_GPa": 88.9}, "ground_state": {"method": "r²SCAN", "program": "dft", "energy_above_hull_meV_per_atom": 103, "magnetic_order": "ferromagnetic", "kind_of_order_is_decided_in_this_method": false}, "notes_on_the_results": {"notes": ["With 2% less and more volume (steps of 0.02 in ln V), and the shape and atoms relaxed, in the same magnetic order, the pressure changes by +1.85 and −1.70 GPa, which is a bulk modulus of 88.9 GPa. Each 1% of volume changes a by 0.20% and c by 0.60%.", "The integral of the spin density's size, which is 0.12 μB per atom, changes by −0.16% when squeezed and by +0.16% when stretched, so d ln m/d ln V is 0.08. The net moment doesn't change.", "The remaining notes are on the crystal's structure and ground state.", "The magnetic order is undecided, since the lowest states are too close to rank with confidence.", "The Pd ions lie on a symmetry axis and, by a rough count from the net moment, may have their d level partly filled. Uniform strains that split it led to no clearly lower state, but no run started from a Jahn–Teller distortion that alternates from ion to ion. So r²SCAN could have missed a gap that needs such a distortion, or an order of the orbitals or charges."]}, "run_times": {"this_property": ["r²SCAN relaxation in a fixed cell, 5 runs (9 atoms, 768 k-points, spin-polarised): from 22 s (2 steps) to 40 s (4 steps) on 16 vCPUs, summing to 2.6 min."]}}